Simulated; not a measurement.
{"formula": "ScCrTaO6", "space_group": "P4_2nm", "property": "effective masses", "method": {"name": "r²SCAN+U without spin–orbit coupling or phonons, as the bare bands' conductivity masses, averaged over each edge's carriers at 300 K", "program": "The DFT code and BoltzTraP2 26.3.1"}, "notes": ["A carrier's mass is the harmonic mean over directions.", "The distance to the next band is the least at one k-point, among the states within 0.1 eV of the edge.", "A density-of-states mass is that of one band with both spins which would hold as many carriers.", "The moments are held in their order, which a real crystal may have lost at 300 K. Another order, even of nearly the same energy, can halve or double a heavy mass.", "These masses can depend strongly on the U, and with the same U two codes differed by a quarter in one of our tests. Real carriers in such a crystal may hop as small polarons, which are left out.", "Coordinates of k are in the reciprocal axes of the conventional cell.", "The remaining notes are on the crystal's structure and ground state.", "r²SCAN+U can choose the wrong magnetic order, or give one to a crystal that really has none."], "caution": "Some of these results are doubtful; see the notes after them.", "values": {"electron_mass_mₑ": 5.5, "electron_masses_by_direction_mₑ": {"in the ab plane": 5.8, "along c": 5.1}, "electron_density_of_states_mass_mₑ": 6.9, "effective_density_of_conduction_states_at_300_K_per_cm3": 4.6e+20, "conduction_bottom_at": "near k = (0.12, 0.04, 0)", "distance_to_the_next_conduction_band_of_its_spin_eV": 0.0, "distance_to_the_conduction_bottom_of_the_other_spin_eV": 1.76, "hole_mass_mₑ": 2.1, "hole_masses_by_direction_mₑ": {"in the ab plane": 1.8, "along c": 3.0}, "hole_density_of_states_mass_mₑ": 1.7, "effective_density_of_valence_states_at_300_K_per_cm3": 5.4e+19, "valence_top_at": "Z", "distance_to_the_next_valence_band_of_its_spin_eV": 0.0, "distance_to_the_valence_top_of_the_other_spin_eV": 0.19}, "structure": {"cell": {"a": 4.648, "c": 9.184}, "sites": [["Sc", "2a", 0, 0, 0], ["Cr", "2a", 0, 0, 0.3294], ["Ta", "2a", 0, 0, 0.662], ["O", "4c", 0.1865, 0.1865, 0.4927], ["O", "4c", 0.2002, 0.2002, 0.1752], ["O", "4c", 0.2104, 0.2104, 0.8201]], "relaxed_in": "r²SCAN+U (U = 1 eV on Cr)", "starting_structure": "a calculated one from the Alexandria database"}, "ground_state": {"method": "r²SCAN+U", "program": "dft", "energy_above_hull_meV_per_atom": 84, "magnetic_order": "ferromagnetic"}, "notes_on_the_results": {"notes": ["Two bands of one spin meet at the valence top, to within 5 meV.", "HSE06 puts the conduction bottom at Γ, so the electrons' masses may differ from these.", "HSE06 puts the valence top at Γ, so the holes' masses may differ from these.", "The gap of these bands, 0.48 eV, is well under HSE06's, 1.72, but HSE06 can overstate the gaps of such compounds, so either may be the nearer.", "The real crystal may be a metal, without these band edges.", "The remaining notes are on the crystal's structure and ground state.", "In our tests on oxides of tetravalent or pentavalent Cr, so narrow a gap in r²SCAN with a U was typically a quarter of HSE06's. So it may be several times too narrow, though the only one that we could set against measurement was too wide."], "on_the_method": {"known_error": "We have no test on magnets or on bands as narrow as its electrons', whose masses depend strongly on the functional and the U, and whose real carriers often hop as small polarons."}}, "run_times": {"this_property": ["r²SCAN+U single point with band energies, 5 runs (18 atoms, 196 k-points, spin-polarised): from 20 s (bands at 40 k-points) to 53 s (bands at 320 k-points) on 16 vCPUs (AMD EPYC), summing to 3.3 min.", "r²SCAN+U single point with band energies, 2 runs (18 atoms, 196 k-points, spin-polarised): 35 s (bands at 1 k-point) and 36 s (bands at 3 k-points) on 4 vCPUs (AMD EPYC).", "BoltzTraP2, band interpolation and Boltzmann transport (18 atoms, 9 bands, 315 irreducible k-points): 20 s on 4 vCPUs (AMD EPYC).", "Together these used 59 vCPU-minutes."]}}